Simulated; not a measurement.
{"formula": "CaZrS3", "space_group": "Pnma", "property": "self-trapping of a carrier as a small polaron", "of": {"carrier": "hole"}, "method": {"name": "r²SCAN supercell at one k-point, searched from several distortions in PBEsol, with the carrier's self-interaction avoided by taking its energy from an orbital of the distorted, neutral cell and its forces from a run with a twentieth of it, and corrected for the cell's size", "program": "VASP 6.6.1, with our DFT code for the permittivities, and pydefect 0.10.1 for the correction", "known_error": "In 34 cases in oxides and halides, of which only three were free holes, it agreed with measurement on whether a carrier traps itself."}, "notes": ["The supercell has 60 atoms, and its images lie 9.6 Å apart. In that cell, at one mean-value k-point, away from Γ, VASP relaxed five starting distortions with PBEsol, and then with r²SCAN the two lowest that stayed localised. In r²SCAN, at that k-point, the undistorted cell's highest filled orbital is 93% on S, counting only what lies within spheres about the atoms. The hole's level is the energy of the highest filled orbital of the distorted, neutral cell.", "A starting distortion around a single atom was calculated for S, and for no other element.", "The remaining notes are on the crystal's structure and ground state.", "The gap in r²SCAN is typically 20 to 30% too narrow, by our tests."], "structure": {"cell": {"a": 7.056, "b": 9.623, "c": 6.556}, "sites": [["Ca", "4c", 0.0921, 0.25, 0.4671], ["Zr", "4a", 0, 0, 0], ["S", "4c", 0.4648, 0.25, 0.6253], ["S", "8d", 0.1904, 0.5635, 0.683]], "relaxed_in": "r²SCAN", "starting_structure": "a calculated one from the Materials Project"}, "values": {"trapping_energy_eV": 0.0}, "ground_state": {"method": "r²SCAN", "program": "our DFT code", "energy_above_hull_meV_per_atom": 29, "magnetic_order": "none"}, "notes_on_the_results": {"notes": ["A localised hole is only metastable, and costs 0.10 eV more than a free one at the valence-band top. So the trapping energy is given as 0, though that cost is within this method's error. Its level lies 0.54 eV above that edge, and the distortion costs 0.64 eV.", "The carrier is shared by two S, which close from 3.59 to 3.04 Å and hold 31% and 29% of its orbital.", "These energies already include pydefect's correction for the cell's small size, mostly for the ions' polarisation beyond it. It lowers the hole's energy by 0.17 eV and deepens its level by 0.32 eV, but those parts depend on the supercell, and only the totals belong to the crystal. The correction uses a high-frequency permittivity of 7.8 to 8.5 by axis, and a static permittivity of 45 to 46 by axis."]}, "run_times": {"this_property": ["Our DFT code, r²SCAN single point (20 atoms, 24 k-points): 12 s on 4 vCPUs (AMD EPYC).", "Our DFT code, r²SCAN DFPT Γ-point phonons, permittivity and Born charges with their ground state (20 atoms, 36 k-points, 210-point k-mesh for the density and further k-points of its own for the field's response): 2.6 min on 16 vCPUs (AMD EPYC).", "pydefect, finite-size charge corrections, 7 runs: 2 to 4 s each on 4 vCPUs (Intel Xeon), summing to 21 s."]}}